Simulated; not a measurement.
{"formula": "MgHgZn2Se4", "space_group": "I-42m", "property": "point defect", "of": {"defect": "Zn on Mg's site"}, "method": {"name": "r²SCAN+rVV10 supercell at one k-point, searched from several starting structures in PBEsol, corrected for its size, and set against HSE06's band edges", "program": "VASP 6.6.1, with our DFT code for the band edges and the permittivity, and pydefect 0.10.1 for the correction"}, "notes": ["Charges from +2 to −2 were calculated, in a supercell of 48 atoms whose images lie 10.9 Å apart. There, at one mean-value k-point, away from Γ, VASP relaxed 16 defect structures with PBEsol, and then, with r²SCAN+rVV10, the best at each charge that the defect held. A relaxation stops, often at its first step in the second functional, once it is predicted to gain under 4 meV more in the first or 8 meV in the second, and that gain is counted. One that runs out of steps may have up to 50 meV left. The size correction (after Kumagai and Oba) uses a static permittivity of 10.7 to 10.8 by axis.", "An electron that might trap itself beside it wasn't sought. Only the nearest neighbours are listed, so longer bonds may be left out.", "The remaining notes are on the crystal's structure and ground state.", "The gap in r²SCAN+rVV10 is typically 20 to 30% too narrow, by our tests.", "With spin–orbit coupling a gap in r²SCAN+rVV10 is usually too narrow, so it needn't be nearer the real one than the gap without."], "structure": {"cell": {"a": 5.789, "c": 11.845}, "sites": [["Mg", "2a", 0, 0, 0], ["Hg", "2b", 0, 0, 0.5], ["Zn", "4d", 0, 0.5, 0.25], ["Se", "8i", 0.2421, 0.2421, 0.1352]], "relaxed_in": "r²SCAN+rVV10", "starting_structure": "a calculated one from the Alexandria database"}, "values": {"host_band_gap_eV": 1.98, "stable_charges": [0], "transition_levels": [], "formation_energy_with_fermi_level_at_valence_band_top_eV": {"+2": 0.34, "0": -0.06}, "formation_energy_with_fermi_level_in_mid_gap_eV": -0.06, "growth_for_these_energies": {"favours_the_defect": "most", "chemical_potentials_from_elements_at_0_K_eV": {"Zn": -1.15, "Mg": -2.44}, "in_equilibrium_with": ["the phases into which the crystal would decompose, in its place", "solid MgSe from the Materials Project", "solid ZnSe from the Materials Project"]}}, "ground_state": {"method": "r²SCAN+rVV10", "program": "our DFT code", "energy_above_hull_meV_per_atom": 29, "magnetic_order": "none"}, "notes_on_the_results": {"notes": ["Aligned by the mean electrostatic potential, HSE06's valence-band top lies 0.30 eV below r²SCAN+rVV10's, and its conduction-band bottom 0.23 eV above r²SCAN+rVV10's, whose gap is 1.44 eV with the supercell's settings. These values leave out spin–orbit coupling, which narrows the ground state's gap by 0.11 eV. Unless it is said below, a deep level stays put while those edges move, so its depth changes by that edge's shift.", "The defect is neutral at every Fermi level, with no level in the gap. No positive state was found to be stable in the gap (though the crossing (+2/0) lies only 0.20 eV inside the valence band).", "At a charge of 0, it has 4 Se at 2.46 Å, where Mg had 4 Se at 2.55 Å.", "At a charge of +2 it or the atoms near it can rearrange, but the best such structure that was found misses being stable by 0.40 eV where it comes nearest: it has 4 Se at 2.35 to 2.57 Å, where Mg had 4 Se at 2.55 Å, and lies 0.5 Å off the site, and 2 Se atoms have moved 0.8 Å off their sites, and two Se have formed a bond of 2.46 Å.", "These energies put the crystal 29 meV per atom above its competing phases of other formulas, which is within the functional's error, so it is taken as level with them, which narrows the chemical potentials' range or fixes them.", "When neutral it costs about nothing, so it mixes freely with the host."], "on_the_method": {"known_error": "This sort of defect wasn't checked systematically, but donors' levels deeper than 0.1 eV were 0.4 eV from measured ones on average, and anion vacancies' 0.6 eV; formation energies were 0.5 eV off for Schottky and Frenkel pairs, nearly all in halides, and a like calculation of neutral oxygen vacancies was 0.8 eV off."}}, "run_times": {"this_property": ["Our DFT code, r²SCAN single point, 2 runs (8 atoms): 5 s (75 k-points) and 17 s (200 k-points) on 4 vCPUs (AMD EPYC).", "Our DFT code, r²SCAN single point with band energies, 2 runs (8 atoms, 75 k-points): 11 s (bands at 3 k-points) and 13 s (bands at 49 k-points) on 4 vCPUs (AMD EPYC).", "Our DFT code, HSE06 single point (8 atoms, 75 k-points): 39 s on 16 vCPUs (AMD EPYC).", "Our DFT code, r²SCAN single point with band energies (8 atoms, 5×5×5 k-mesh, bands at 4 k-points): 11 s on 4 vCPUs (AMD EPYC).", "Our DFT code, r²SCAN DFPT Γ-point phonons, permittivity and Born charges with their ground state (8 atoms, 147 k-points, further k-points of its own for the field's response): 54 s on 16 vCPUs (AMD EPYC).", "pydefect, finite-size charge corrections, 14 runs: 2 to 4 s each on 4 vCPUs (AMD EPYC), summing to 48 s.", "Its runs, timed or not, include those on the perfect crystal, and any on an element, but not those behind its hull of competing phases."]}}